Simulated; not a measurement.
{"formula": "Ca5PuTe6", "space_group": "C2/m", "property": "orbital make-up of the electronic states", "method": {"name": "r²SCAN+rVV10, with Löwdin's projections of the states", "program": "our DFT code", "known_error": "In our tests on 61 crystals, our DFT code and VASP agreed within 0.05 eV on a centre and 1 point on a share nine times in ten, but another choice of orbitals often changes a share by 10 to 60% of itself, and typically moves a centre by 0.1 eV, or by 0.3 for an early metal's d and 0.7 for a metal's p."}, "notes": ["Our DFT code projects the states on free atoms' orbitals, made orthogonal by Löwdin's method, and our own script averages over energy, so counts and shares are approximate.", "A shell's centre is the mean energy of the middle 80% of its filled states, over all its element's atoms, and its marks are the means around their 10% and 90% points. Its count includes its share of the bonds, so a formally empty shell has one too.", "Energies are from the Fermi level, and states are counted down to −12 eV, or −17 for Pu 6d, Te 5s and Te 5p. A shell may have gaps between its marks, so its centre is a mean and needn't be a level. Weight in a distant band can pull a mark far out, and the centre too.", "In reality the 5f states of Pu are much changed by spin–orbit coupling and by correlation, which are left out, so their figures are only a rough guide.", "Densities of states are of both spins, and are converged to about 5%, except beside narrow peaks and in dips. Those at the Fermi level are averaged over about 0.1 eV, so beside a steep edge they take in its tail.", "The rest of the states lies in shells that aren't named, such as most elements' outer s, or in no orbital, as between the atoms. Most metals' empty p shells aren't projected on, so their neighbours' counts and shares take in part of that weight.", "The empty d shell of Ca is projected on for the shares, and not for the counts.", "The d shells of Ca and Pu are wide enough to take in part of the neighbours' states, so their weight in the filled states and at the Fermi level can be too high.", "These states are calculated without spin–orbit coupling, which would split Te 5p.", "The remaining notes are on the crystal's structure and ground state.", "A partly filled 5f shell has several states in r²SCAN, and a calculation can end in one that is up to 0.1 eV per atom above the lowest, with another gap and another ranking of the magnetic orders. In our tests, r²SCAN's volumes for metals with moments on plutonium ran from 6% too small to 10% too large.", "The ground state's moments on plutonium are the spins alone, without the orbital moments that spin–orbit coupling brings. The real moments on plutonium, and their order, may be quite different, and in many such metals they vanish.", "DFT can miss strong correlation in the 5f bands of plutonium, so the real states at the Fermi level may be quite different.", "r²SCAN+rVV10 can give a metal moments that are too large, or that the real one lacks, and can choose the wrong order."], "structure": {"cell": {"a": 7.79, "b": 13.488, "c": 7.775, "beta": 109.55}, "sites": [["Ca", "2a", 0, 0, 0], ["Ca", "4g", 0, 0.334, 0], ["Ca", "4h", 0, 0.1668, 0.5], ["Pu", "2d", 0, 0.5, 0.5], ["Te", "4i", 0.2478, 0, 0.7513], ["Te", "8j", 0.2484, 0.1678, 0.2483]], "relaxed_in": "r²SCAN+rVV10", "starting_structure": "a calculated one from the Alexandria database"}, "values": {"filled_shells": {"Pu 6d": {"electrons_per_atom": 1.9, "centre_eV": null, "lower_mark_eV": null, "upper_mark_eV": -2.6}, "Pu 5f": {"electrons_per_atom": 5.8, "centre_eV": -0.62, "lower_mark_eV": -1.4, "upper_mark_eV": -0.1}, "Te 5s": {"electrons_per_atom": 1.8, "centre_eV": -12.07, "lower_mark_eV": -12.4, "upper_mark_eV": -11.9}, "Te 5p": {"electrons_per_atom": 5.2, "centre_eV": -3.65, "lower_mark_eV": -4.8, "upper_mark_eV": -2.8}}, "states_at_the_fermi_level_per_eV_per_atom": 0.38, "mean_states_per_eV_per_atom_in_ranges_from_the_fermi_level": {"−1.5 to 0 eV": 0.33, "−0.3 to 0 eV": 0.43, "0 to 0.3 eV": 0.21, "0 to 1.5 eV": 0.41}, "shares_at_the_fermi_level_percent": {"Pu 5f": 73, "Ca 3d": 17, "Pu 6d": 6, "Te 5p": 3, "the rest": 2}, "states_at_the_fermi_level_per_eV_per_atom_of_its_element": {"Ca 3d": 0.15, "Pu 6d": 0.25, "Pu 5f": 3.32, "Te 5s": 0.001, "Te 5p": 0.02}}, "ground_state": {"method": "r²SCAN+rVV10", "program": "our DFT code", "energy_above_hull_meV_per_atom": 24, "magnetic_order": "ferromagnetic"}, "notes_on_the_results": {"notes": ["Part of Pu 6d lies far down, among the s bands, which pull its lower mark down to −12.1 eV, and can pull its centre too, which comes out at −5.23 eV, so neither is given as a value.", "Within 1.5 eV of the Fermi level the density of states, per eV and atom and averaged over about 0.1 eV, is highest (0.98) at −0.90 eV. It stays above half of that from −1.03 to −0.78 eV. Unaveraged, it is under 0.002, as in a gap or a very light band, from about −2.02 to −0.97 eV."]}, "run_times": {"this_property": ["Our DFT code, r²SCAN+rVV10 single point with density of states, 2 runs (12 atoms, 180 k-points, 900-point k-mesh for the density of states, spin-polarised): 10 to 16 min each on 16 vCPUs (Intel Xeon).", "Of these, the runs added for the analysis of the shells (methods run: r²SCAN+rVV10) used 4.2 vCPU-hours.", "Of these, the runs added for the analysis of the Fermi level (methods run: r²SCAN+rVV10) used 2.7 vCPU-hours.", "A calculation may also rest on runs that weren't added for it."]}}